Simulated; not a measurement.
{"formula": "CaNiSi2O6", "space_group": "C2/c", "property": "surface energy and band edges", "of": {"face": "(1 1 0)", "termination": "O, with Ni at 0.40 Å beneath it as cut"}, "method": {"name": "r²SCAN+U (U = 2.4 eV on Ni) on a slab, with HSE06 for the band edges that are marked so", "program": "dft", "known_error": "Magnets with a gap are untested, and on ten faces of other crystals ionisation energies were on average 0.8 eV too low in r²SCAN and 0.4 eV off in HSE06, and up to 1.7 and 1.1 too low. No slab in those tests had a U."}, "notes": ["The slab was started in the crystal's magnetic order, and no other was tried at the face.", "The band edges are the crystal's own, and leave out the face's states in the gap.", "The moments are sizes, for each element's outermost atoms, however deep those lie. Each is within a sphere whose radius is about 0.4 of its atom's shortest bond, so a change in that bond at the face changes the value by that alone.", "The cut breaks 11.8 Ni–O (2.06 to 2.11 Å) and 5.9 Ca–O (2.34 Å) bonds per nm², for the two new faces together.", "With a U, the d or f electrons at a face may have several states, and no other was sought.", "The slab is bare and stoichiometric. A learned potential (PET-OMat) chose its cut and starting positions, from which r²SCAN+U relaxed it, with its middle held. A reconstruction may have been missed.", "The remaining notes are on the crystal's structure and ground state.", "In our tests on oxides of divalent Mn or Ni, the gap in r²SCAN with a U was mostly too narrow, by up to 1.8 eV.", "r²SCAN+U can choose the wrong magnetic order, or give one to a crystal that really has none."], "values": {"surface_energy_J_per_m2": 1.07, "ionisation_energy_eV": 7.42, "electron_affinity_eV": 2.71, "ionisation_energy_hse06_eV": 8.13, "electron_affinity_hse06_eV": 2.15, "gap_at_face_eV": 3.73, "filled_surface_states_above_valence_top_eV": 0.2, "empty_surface_states_below_conduction_bottom_eV": 0.78, "tensile_surface_stress_averaged_over_directions_N_per_m": 1.4, "outer_atoms_move_out_from_slab_middle_A": {"O": 0.02}, "moment_within_spheres_of_topmost_atoms_μB": {"Ni": 1.64}, "their_moment_within_spheres_in_the_crystal_μB": {"Ni": 1.73}}, "structure": {"cell": {"a": 9.762, "b": 8.891, "c": 5.24, "beta": 105.93}, "sites": [["Ca", "4e", 0, 0.2023, 0.25], ["Ni", "4e", 0, 0.5908, 0.25], ["Si", "8f", 0.2128, 0.0931, 0.7718], ["O", "8f", 0.1161, 0.413, 0.1431], ["O", "8f", 0.1395, 0.2511, 0.6799], ["O", "8f", 0.1485, 0.0186, 0.0064]], "relaxed_in": "r²SCAN+U (U = 2.4 eV on Ni)", "starting_structure": "a measured one from the Crystallography Open Database", "slab": {"atoms": 120, "thickness_A": 19.4, "surface_cell": {"a": 5.24, "b": 13.18, "gamma": 101.2}}}, "ground_state": {"method": "r²SCAN+U", "program": "dft", "energy_above_hull_meV_per_atom": 0, "magnetic_order": "antiferromagnetic"}, "notes_on_the_results": {"notes": ["Another cut of this face gives 1.09 J/m²."]}, "run_times": {"this_property": ["The learned potential PET-OMat, first guess at the structure, which DFT may not use (40 atoms): 10 s on 4 vCPUs (Intel Xeon).", "The learned potential PET-OMat, screening and relaxations of candidate slabs, 5 runs: from 8 s (at most 96 atoms) to 20 min (at most 200 atoms, 11 faces) on 16 vCPUs (Intel Xeon), summing to 29 min.", "r²SCAN+U relaxation in a fixed cell, 8 runs (spin-polarised, cell with vacuum): from 76 s (80 atoms, 8 k-points, 6 steps) to 3.2 min (120 atoms, 8 k-points, 5 steps) on 16 vCPUs (AMD EPYC), summing to 18 min.", "r²SCAN+U single point, 14 runs (spin-polarised): from 12 s (40 atoms, 32 k-points) to 2.1 min (120 atoms, 8 k-points, cell with vacuum) on 16 vCPUs (AMD EPYC), summing to 14 min.", "r²SCAN+U single point with band energies, 5 runs (spin-polarised): from 11 s (40 atoms, 16 k-points, bands at 1 k-point) to 6.3 min (120 atoms, 12 k-points, bands at 22 k-points, cell with vacuum) on 16 vCPUs (AMD EPYC), summing to 17 min.", "HSE06 single point with band energies (40 atoms, 16 k-points, bands at 3 k-points, spin-polarised): 51 s on 16 vCPUs (AMD EPYC).", "HSE06 single point, 2 runs (80 atoms, 3 k-points, spin-polarised, cell with vacuum): 74 to 81 min each on 16 vCPUs (AMD EPYC).", "HSE06 single point, unfinished (80 atoms, 6 k-points, spin-polarised, cell with vacuum): 7.5 h on 16 vCPUs (AMD EPYC).", "Together these used 182 vCPU-hours.", "These runs were for 5 cuts of its faces together."]}}